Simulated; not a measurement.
{"formula": "Tl5I6", "space_group": "C2/m", "property": "relaxed structure and formation energy", "method": {"name": "r²SCAN+rVV10", "program": "our DFT code"}, "notes": ["A learned potential took the relaxation's first steps, and DFT finished it. No distortion of lower symmetry was looked for, except any that an order of spins or orbitals brings, so the crystal may be unstable against one.", "The values with spin–orbit coupling rest on a further run, with no atom moved. All the others leave it out. In our tests on six compounds, our DFT code and VASP differed by 0.01 eV per atom on average in the coupling's effect on the formation energy.", "The hull is built from a list of measured and predicted phases of these elements, in the same method. Most of those were relaxed by a learned potential and then loosely by DFT, which in a few left the potential's cell as it was.", "Without spin–orbit coupling, which lowers free atoms of Tl, Pb, Bi and Po, the cohesive energy is too high.", "The states at the Fermi level are averaged over about 0.1 eV.", "A label such as Tl1 counts that element's sites, in the structure's order.", "The formation energy is relative to hcp Tl and solid I₂.", "Our list of phases has no other structure of this formula, so none was compared."], "values": {"formation_energy_eV_per_atom": -0.603, "energy_above_hull_meV_per_atom": 59, "cohesive_energy_eV_per_atom": 2.47, "band_gap_eV": 0.0, "states_at_fermi_level_per_eV_per_atom": 0.51, "unenhanced_sommerfeld_coefficient_mJ_per_K2_per_mol_of_atoms": 1.2, "density_g_per_cm3": 6.43, "volume_Å3_per_atom": 41.84, "magnetic_order": "none", "formation_energy_with_spin_orbit_eV_per_atom": -0.537, "band_gap_with_spin_orbit_eV": 0.0, "states_at_fermi_level_with_spin_orbit_per_eV_per_atom": 0.52, "dimensions_of_bonding": 3, "is_polar": false, "nearest_neighbours_Å": {"Tl–I": 3.35}, "neighbours": {"Tl1": "6 I (4 at 3.40 and 2 at 3.47 Å) [TlI₆ octahedron]", "Tl2": "6 I (2 at 3.36, 2 at 3.37 and 2 at 3.45 Å) [TlI₆ octahedron]", "Tl3": "6 I (4 at 3.35 and 2 at 3.37 Å) [TlI₆ octahedron]", "I1": "5 Tl (2 at 3.35, 2 at 3.37 and 1 at 3.47 Å)", "I2": "5 Tl at 3.35 to 3.45 Å"}, "lowest_mixture_of_other_formulas": [{"formula": "TlI", "space_group": "Cmcm", "share_of_atoms": 0.818, "formation_energy_eV_per_atom": -0.724, "structure_is_from": "the Materials Project"}, {"formula": "TlI3", "space_group": "Pnma", "share_of_atoms": 0.182, "formation_energy_eV_per_atom": -0.383, "structure_is_from": "the Materials Project"}], "energy_above_that_mixture_meV_per_atom": 59}, "structure": {"cell": {"a": 8.296, "b": 14.323, "c": 8.188, "beta": 108.9}, "sites": [["Tl", "2a", 0, 0, 0], ["Tl", "4g", 0, 0.3369, 0], ["Tl", "4h", 0, 0.1654, 0.5], ["I", "4i", 0.2549, 0, 0.7377], ["I", "8j", 0.2532, 0.1663, 0.2542]], "relaxed_in": "r²SCAN+rVV10", "before_relaxation": {"source": "a calculated one from the Alexandria database", "space_group": "C2/m", "cell": {"a": 8.488, "b": 14.68, "c": 8.453, "beta": 108.97}, "sites": [["Tl", "2a", 0, 0, 0], ["Tl", "4g", 0, 0.3403, 0], ["Tl", "4h", 0, 0.1678, 0.5], ["I", "4i", 0.2439, 0, 0.7386], ["I", "8j", 0.2451, 0.1704, 0.2467]]}}, "notes_on_the_results": {"notes": ["Through their 6 I, Tl1 and Tl2 each share edges with 10 Tl, and corners with 4 Tl (Tl–I–Tl 176 to 179°). Through its 6 I, Tl3 shares edges with 9 Tl, and corners with 6 Tl (Tl–I–Tl 176 to 179°).", "No moments survive from a start with parallel spins."], "on_the_method": {"known_error": "On compounds with a large volume per atom in our tests, it missed measured formation enthalpies by 0.06 eV per atom and volumes by 1.7% on average. Its competing phases and elements may have used any of our builds. Put on one zero, their energies agreed within 0.13 meV per atom in nine of ten, but about one magnetic run in fifty ended in another state."}}, "run_times": {"relaxation_and_ground_state": ["The learned potential PET-MAD, first guess at the structure, which DFT may not use (11 atoms): 13 s on 4 vCPUs (Intel Xeon).", "Our DFT code, r²SCAN+rVV10 single point, 2 runs (11 atoms): 10 s (36 k-points, light settings) and 17 s (3×3×3 k-mesh, spin-polarised) on 4 vCPUs (AMD EPYC).", "Our DFT code, r²SCAN+rVV10 single point (11 atoms, 36 k-points, spin-polarised, light settings): 10 s on 16 vCPUs (Intel Xeon).", "Our DFT code, r²SCAN+rVV10 relaxation, 2 runs (11 atoms): 30 s (192 k-points, 7 steps) and 44 s (100 k-points, 10 steps) on 16 vCPUs.", "Our DFT code, r²SCAN+rVV10 single point with band energies (11 atoms, 5×5×5 k-mesh, bands at 150 k-points): 21 s on 16 vCPUs (AMD EPYC).", "Our DFT code, r²SCAN+rVV10 single point with density of states (11 atoms, 36 k-points, 288-point k-mesh for the density of states): 15 s on 16 vCPUs (AMD EPYC).", "Our DFT code, r²SCAN+rVV10+SOC single point with density of states (11 atoms, 36 k-points, 288-point k-mesh for the density of states): 34 s on 16 vCPUs (AMD EPYC).", "Together these used 44 vCPU-minutes."]}}